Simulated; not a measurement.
{"formula": "C6H15N3O7", "space_group": "C2/c", "property": "electric field gradients and quadrupole couplings", "method": {"name": "r²SCAN+rVV10", "program": "dft", "known_error": "In our tests on 74 crystals, 83 quadrupole couplings of various elements lay typically 10% from the measured ones, and within 25% four times in five, though small ones can be far off."}, "notes": ["The gradients are for atoms at rest. Vzz is the tensor's principal value of largest size. A coupling is the size of eQVzz/h, for the isotope's tabulated quadrupole moment Q (Stone, IAEA, INDC(NDS)-0833, 2021). A site's number counts its element's sites in the structure's order.", "Our tests had no ²H, and no ¹⁴N in a molecule. Where water or a CH₃, NH₃ or NH₄ group turns, a measured coupling is an average, and can be far smaller.", "The remaining notes are on the crystal's structure and ground state.", "In a crystal of molecules, the gap in r²SCAN+rVV10 was typically 35 to 45% narrower than by G₀W₀ in our tests."], "caution": "Some of these results are doubtful; see the notes after them.", "values": {"sites": {"C1": {"Vzz_1e21_V_per_m2": 3.84, "asymmetry": 0.28}, "C2": {"Vzz_1e21_V_per_m2": 0.94, "asymmetry": 0.75}, "C3": {"Vzz_1e21_V_per_m2": 4.1, "asymmetry": 0.64}, "H1": {"Vzz_1e21_V_per_m2": 0.24, "asymmetry": 0.97, "isotope": "2H", "quadrupole_coupling_size_MHz": 0.017, "highest_NQR_line_MHz": 0.017}, "H2": {"Vzz_1e21_V_per_m2": 2.68, "asymmetry": 0.07, "isotope": "2H", "quadrupole_coupling_size_MHz": 0.185, "highest_NQR_line_MHz": 0.142}, "H3": {"Vzz_1e21_V_per_m2": 2.74, "asymmetry": 0.08, "isotope": "2H", "quadrupole_coupling_size_MHz": 0.189, "highest_NQR_line_MHz": 0.145}, "H4": {"Vzz_1e21_V_per_m2": 2.65, "asymmetry": 0.07, "isotope": "2H", "quadrupole_coupling_size_MHz": 0.183, "highest_NQR_line_MHz": 0.141}, "H5": {"Vzz_1e21_V_per_m2": 2.7, "asymmetry": 0.03, "isotope": "2H", "quadrupole_coupling_size_MHz": 0.187, "highest_NQR_line_MHz": 0.142}, "H6": {"Vzz_1e21_V_per_m2": 2.72, "asymmetry": 0.06, "isotope": "2H", "quadrupole_coupling_size_MHz": 0.188, "highest_NQR_line_MHz": 0.143}, "H7": {"Vzz_1e21_V_per_m2": 2.57, "asymmetry": 0.02, "isotope": "2H", "quadrupole_coupling_size_MHz": 0.178, "highest_NQR_line_MHz": 0.134}, "H8": {"Vzz_1e21_V_per_m2": 3.04, "asymmetry": 0.03, "isotope": "2H", "quadrupole_coupling_size_MHz": 0.21, "highest_NQR_line_MHz": 0.159}, "O1": {"Vzz_1e21_V_per_m2": 21.2, "asymmetry": 0.93, "isotope": "17O", "quadrupole_coupling_size_MHz": 13.1, "highest_NQR_line_MHz": 3.52}, "O2": {"Vzz_1e21_V_per_m2": 21.6, "asymmetry": 0.8, "isotope": "17O", "quadrupole_coupling_size_MHz": 13.3, "highest_NQR_line_MHz": 3.65}, "O3": {"Vzz_1e21_V_per_m2": -14.4, "asymmetry": 0.15, "isotope": "17O", "quadrupole_coupling_size_MHz": 8.89, "highest_NQR_line_MHz": 2.66}, "O4": {"Vzz_1e21_V_per_m2": 10.8, "asymmetry": 0.33, "isotope": "17O", "quadrupole_coupling_size_MHz": 6.71, "highest_NQR_line_MHz": 1.97}, "N1": {"Vzz_1e21_V_per_m2": 0.22, "asymmetry": 0.46, "Vzz_axis": "at 90° to its shortest bond (to O)", "isotope": "14N", "quadrupole_coupling_size_MHz": 0.109, "highest_NQR_line_MHz": 0.094}, "N2": {"Vzz_1e21_V_per_m2": 2.03, "asymmetry": 0.31, "Vzz_axis": "towards a neighbouring C", "isotope": "14N", "quadrupole_coupling_size_MHz": 1.0, "highest_NQR_line_MHz": 0.83}}}, "structure": {"cell": {"a": 19.227, "b": 5.179, "c": 10.797, "beta": 112.81}, "sites": [["C", "8f", 0.0916, 0.195, 0.5533], ["C", "8f", 0.1319, 0.048, 0.6822], ["C", "8f", 0.1821, 0.2188, 0.7947], ["H", "4c", 0.25, 0.25, 0], ["H", "8f", 0.0531, 0.0716, 0.4753], ["H", "8f", 0.0601, 0.358, 0.5691], ["H", "8f", 0.0902, 0.0426, 0.2142], ["H", "8f", 0.1177, 0.4367, 0.4256], ["H", "8f", 0.1663, 0.1091, 0.1686], ["H", "8f", 0.1695, 0.1615, 0.4606], ["H", "8f", 0.1887, 0.3984, 0.574], ["O", "4e", 0, 0.3338, 0.25], ["O", "8f", 0.0491, 0.303, 0.8442], ["O", "8f", 0.1931, 0.4477, 0.7772], ["O", "8f", 0.2132, 0.104, 0.9112], ["N", "4e", 0, 0.5749, 0.25], ["N", "8f", 0.1459, 0.3038, 0.4995]], "relaxed_in": "r²SCAN+rVV10", "starting_structure": "a measured one from the Crystallography Open Database"}, "ground_state": {"method": "r²SCAN+rVV10", "program": "dft", "energy_above_hull_meV_per_atom": 236, "magnetic_order": "none"}, "notes_on_the_results": {"notes": ["By Löwdin's projections, N1's p orbital along the axis of Vzz holds 0.99 electrons, and the two across it 1.07 each on average; N2's p orbital along the axis of Vzz holds 1.27 electrons, and the two across it 1.41 each on average. These counts move charge from anions to cations, so they compare only between sites with like neighbours, and to about 0.03 electron. In our tests an imbalance of under 0.2 electron followed the gradient poorly.", "Where the asymmetry is near 1, Vzz's sign and axis say little.", "The remaining notes are on the crystal's structure and ground state.", "Its volume ends 6% smaller than in the measured structure from which it began. The calculation leaves out thermal and zero-point expansion."]}, "run_times": {"this_property": ["r²SCAN+rVV10 single point with electric field gradients (62 atoms, 80 k-points): 23 s on 16 vCPUs (Intel Xeon).", "r²SCAN+rVV10 single point (62 atoms, 80 k-points): 28 s on 16 vCPUs (Intel Xeon).", "Together these used 14 vCPU-minutes."]}}